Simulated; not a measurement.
{"formula": "CaRh2Al2", "space_group": "P4/mbm", "property": "optical response and colour of a metal", "method": {"name": "r²SCAN", "program": "dft", "known_error": "In our tests on 21 metals, its reflectance near 633 nm missed the measured one by 4 percentage points in the median, but by 19 to 28 in copper, TiN and AuAl₂, and in an earlier test by 38 in VN."}, "notes": ["The spectrum is that of independent particles, without local fields or spin–orbit coupling. The free electrons' damping isn't calculated, but taken as 0.1 eV. The transitions between bands are smeared by 0.1 eV, and their lifetimes, which would smooth peaks and dips, are left out.", "A reflectance is a flat surface's at normal incidence, and the colour is that of its mirror reflection in daylight. They and ε are means over polarisations. The film is free-standing and has that mean ε, and the sunlight is AM1.5G. The sphere is far smaller than the wavelength, and a value for a range is a mean over photon energy.", "The lowest plasmon is taken as the first energy at which ε₁ rises through zero with an ε₂ under 2, or under 5 if that zero is sharp. The strongest peak of energy loss can lie far higher. Over 8 eV ε₁ often grazes zero, so the plasmon can be many eV wide, and another zero could have counted. Its energy hasn't been tested against measurement."], "values": {"unscreened_plasma_energy_of_free_electrons_eV": 4.5, "least_unscreened_plasma_energy_over_polarisations_eV": 4.36, "polarisation_of_plasmon_and_onset": "none, as they are those of the mean ε", "lowest_plasmon_eV": 14.75, "interband_onset_eV": null, "reflectance_percent": {"450 nm": 42, "550 nm": 48, "633 nm": 54, "650 nm": 55}, "permittivity_at_633_nm": {"ε1": -2.1, "ε2": 15}, "interband_ε2": {"0.5 eV": 31, "0.75 eV": 25, "1 eV": 17, "1.25 eV": 17, "1.5 eV": 20, "2 eV": 14, "3 eV": 10, "5 eV": 7.6}, "plasmonic_quality_−ε1/ε2_at_633_nm": 0.14, "colour_CIELAB": {"L*": 75, "a*": 2, "b*": 7, "C*": 7}, "sunlight_absorbed_by_an_opaque_piece_percent": 48, "daylight_through_a_10_nm_film_percent": 34, "width_of_hyperbolic_range_eV": 0.0, "absorption_of_a_small_sphere_in_water_um2_per_um3": {"400 to 700 nm": 18, "700 to 1350 nm": 6.9}, "mean_interband_ε2_from_800_to_2500_nm": 21}, "structure": {"cell": {"a": 7.437, "c": 2.913}, "sites": [["Ca", "2a", 0, 0, 0], ["Rh", "4g", 0.1528, 0.6528, 0], ["Al", "4h", 0.3629, 0.8629, 0.5]], "relaxed_in": "r²SCAN", "starting_structure": "a calculated one from the Alexandria database"}, "ground_state": {"method": "r²SCAN", "program": "dft", "energy_above_hull_meV_per_atom": 88, "magnetic_order": "none"}, "notes_on_the_results": {"notes": ["The free electrons' plasma energy is 4.50 eV (4.6 across c and 4.4 along c). The mean ε₁ first rises through zero at 1.20 eV, but with an ε₂ of 18 that is too damped to count as a plasmon. The lowest zero that is sharp, or has little loss, is the plasmon at 14.75 eV.", "Up to 8 eV, the mean ε₂ of the transitions between bands has a local peak of 20 at 1.6 eV. It is already over 1 at 0.3 eV, the lowest energy that is looked at, so no onset is given. A clear window, in which it stays under 1 just above the plasmon, is looked for only where the plasmon lies under 5 eV.", "At 633 nm, by axis, ε is −6.9 + 16i across c and 7.6 + 13i along c. Depending on the polarisation, it reflects 60% across c and 40% along c, a contrast of 20 points.", "Between 0.5 and 5 eV, a small sphere of it in water absorbs with its most prominent peak at 1.01 eV, where its cross-section for each volume is 12 μm² per μm³ and ε is −3.2 + 3.8i for the polarisation that absorbs most. By 5 eV that cross-section has risen further, to 57. The sphere's plasmon needs ε₁ near −3.5 and a small ε₂.", "From 1.43 eV to 2.61 eV, ε₁ is negative for one polarisation and positive for another, and that is the widest of several such stretches. But to count as hyperbolic it has to be larger in size than ε₂ in both, and no such range is 0.05 eV wide. Within that stretch it comes nearest at 1.92 eV, where ε is −7.7 + 17i across c and 8.4 + 13i along c."]}, "run_times": {"this_property": ["r²SCAN single point with independent-particle optics (10 atoms, 352 k-points, 176-point k-mesh for the optics, 132 bands, k·p interpolation between the k-points): 1.8 min on 4 vCPUs (Intel Xeon)."]}}